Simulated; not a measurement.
{"formula": "Zr6Nb2O17", "space_group": "C2", "property": "effective masses", "method": {"name": "r²SCAN without spin–orbit coupling or phonons, as the bare bands' conductivity masses, averaged over each edge's carriers at 300 K", "program": "The DFT code and BoltzTraP2 26.3.1"}, "notes": ["A carrier's mass is the harmonic mean over directions.", "The distance to the next band is the least at one k-point, among the states within 0.1 eV of the edge.", "A density-of-states mass gives the effective density of states at 300 K, and can lie under the conductivity mass where a band isn't parabolic.", "Values are capped at 50 mₑ. A heavier mass is only rough, and the interpolation's noise can make it far too light.", "Coordinates of k are in the reciprocal axes of the conventional cell.", "The remaining notes are on the crystal's structure and ground state.", "In a wide-gap oxide of Ti, V, Nb, Ta, Mo or W, the gap in r²SCAN is typically 0 to 15% below the measured edge of absorption, by our tests."], "caution": "Some of these results are doubtful; see the notes after them.", "structure": {"cell": {"a": 41.522, "b": 5.25, "c": 4.98, "beta": 95.91}, "sites": [["Zr", "2a", 0, 0.0031, 0], ["Zr", "2b", 0, 0.5, 0.5], ["Zr", "4c", 0.0648, 0.1277, 0.5385], ["Zr", "4c", 0.1271, 0.1965, 0.1274], ["Zr", "4c", 0.1275, 0.6921, 0.6042], ["Zr", "4c", 0.1903, 0.619, 0.19], ["Zr", "4c", 0.2484, 0.6994, 0.7353], ["Nb", "4c", 0.0653, 0.6298, 0.0794], ["Nb", "4c", 0.1877, 0.123, 0.652], ["O", "4c", 0.0233, 0.1755, 0.714], ["O", "4c", 0.0261, 0.6708, 0.8329], ["O", "4c", 0.0355, 0.3503, 0.2539], ["O", "4c", 0.0353, 0.8379, 0.3024], ["O", "4c", 0.083, 0.3192, 0.8979], ["O", "4c", 0.0843, 0.8054, 0.782], ["O", "4c", 0.0955, 0.4299, 0.3828], ["O", "4c", 0.0953, 0.9146, 0.2876], ["O", "4c", 0.1412, 0.0484, 0.7807], ["O", "4c", 0.1426, 0.5429, 0.9688], ["O", "4c", 0.1583, 0.3898, 0.4426], ["O", "4c", 0.1586, 0.8987, 0.3482], ["O", "4c", 0.1957, 0.257, 0.0025], ["O", "4c", 0.1969, 0.787, 0.8265], ["O", "4c", 0.2178, 0.3982, 0.5193], ["O", "4c", 0.2192, 0.9241, 0.4155], ["O", "4c", 0.244, 0.5597, 0.1065]], "relaxed_in": "r²SCAN", "starting_structure": "a calculated one from the Materials Project"}, "values": {"electron_mass_mₑ": 9.6, "electron_masses_by_direction_mₑ": {"along c": 4.2, "along b": 17, "normal to the bc plane": "over 50"}, "electron_density_of_states_mass_mₑ": 7.1, "effective_density_of_conduction_states_at_300_K_per_cm3": 4.8e+20, "conduction_bottom_at": "near k = (0.17, 0.13, −0.5)", "distance_to_the_next_conduction_band_eV": 0.0, "hole_mass_mₑ": 3.2, "hole_masses_by_direction_mₑ": {"along b": 2.1, "at 3° from the normal to the bc plane": 2.7, "at 3° from c": 13}, "hole_density_of_states_mass_mₑ": 3.1, "effective_density_of_valence_states_at_300_K_per_cm3": 1.4e+20, "valence_top_at": "Γ", "distance_to_the_next_valence_band_eV": 0.09}, "ground_state": {"method": "r²SCAN", "program": "dft", "energy_above_hull_meV_per_atom": 20, "magnetic_order": "none"}, "notes_on_the_results": {"notes": ["Electrons, whose edge lies at a point near k = (0.17, 0.13, −0.5): 4.21 mₑ along c, 16.6 along b and 63 normal to the bc plane, with a harmonic mean of 9.56. Their density-of-states mass, with all bands and valleys, is 7.13 mₑ. At the edge's own wavevector, the next band lies 0.11 eV higher. Among the states within 0.1 eV of the edge, that vertical distance falls to zero."], "on_the_method": {"known_error": "We have no test on bands as narrow as its electrons' and holes', whose masses depend strongly on the functional, and whose real carriers often hop as small polarons."}}, "run_times": {"this_property": ["r²SCAN single point with band energies, 6 runs (50 atoms, 25 k-points): from 22 s (bands at 1 k-point) to 4.1 min (bands at 320 k-points) on 16 vCPUs (AMD EPYC), summing to 13 min.", "BoltzTraP2, band interpolation and Boltzmann transport (50 atoms, 17 bands, 305 irreducible k-points): 5 s on 4 vCPUs (AMD EPYC).", "Together these used 3.6 vCPU-hours."]}}